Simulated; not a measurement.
{"material": "amorphous SiO₂/largely crystalline HfO₂ with an oxide layer of 50% Ac and 50% Tl, at 3.6×10¹⁴ cations/cm²", "family": "thinner and thicker dipole layers between amorphous silica and largely crystalline hafnia", "design": {"dopant": "Ac", "codopant": "Tl", "share": 50, "cations": 4}, "added_cations_1e14_per_cm2": {"Ac": 1.81, "Tl": 1.81}, "method": "Learned potentials made this structure. NEP89 quenched the two films, and PET-MAD relaxed them, and then, with every mass set to 25 u, melted the middle of the stack at 5000 K, held it at 3200 K for 4.5 ps, cooled it to 1400 K in 9 ps and then to 100 K, and relaxed it. r²SCAN at 500 eV (PAW, Γ point, dipole correction) then relaxed it for up to 12 steps, towards 0.12 eV/Å. Atoms tagged 0 stayed where the potentials put them, and those tagged 2 moved as one body. The undoped stacks' and crystalline oxides' values were calculated beforehand in the DFT code, with the same PAW files. A threshold shift is the vacuum step of a blank, which is the same stack with a layer of HfO₂, less this stack's. The blank's layer has as many cations as this one. What HSE06 adds to the blank is taken from a blank with eight. No cell was tested for whether bonds still join the silica to the hafnia.", "check_against_measurements": "At this dose the method failed its check. With La, Al and Y, mean shifts from the blank were 0.165 V off, where predicting no shift gives 0.166, though the three came out in the measured order. From the stack with no layer, which wasn't the check's zero, they were 0.05 V off. The measured values were interpolated or scaled from other doses, and the other elements and quantities are unchecked at this one. No measured shift was compared for Ac. No measured shift was compared for Tl.", "limits": "There is no silicon channel, gate metal or fixed charge, and the layer was put at the interface by hand. The potentials have no explicit long-range electrostatics. PET-MAD's energies favour large dipoles more than r²SCAN's do, so it probably exaggerates differences between layers. The slab's free faces can set its gap. The melt's height is fixed by an assumed volume for each oxide, which the added thickness mostly repeats.", "note": "This is one small glass. Its step scatters from glass to glass by 0.6 to 1.2 V, depending on the layer, so only the mean of many is a prediction. A state's shares are as the DFT code divides it among the atoms, and another division would give other shares.", "zero_of_the_shifts": "The blank only adds HfO₂ to HfO₂, which should shift nothing, yet its vacuum step lies 0.21 ± 0.05 V from that of the stack with no layer, for an unknown cause. So the zero of these shifts is unsure by about that much, and those from the blank were mostly more negative than the measured ones.", "threshold_shift_of_all_cells_V": {"mean": -0.551, "standard_error": 0.073, "cells": 127, "mean_from_the_stack_with_no_layer": -0.332}, "r2SCAN": {"vacuum_step_hafnia_less_silica_eV": 0.231, "slab_gap_eV": 3.844, "highest_filled_state_shares": {"Si": 0.02, "O": 0.62, "Hf": 0.04, "Tl": 0.31, "Ac": 0.0}, "lowest_empty_state_shares": {"Si": 0.05, "O": 0.46, "Hf": 0.14, "Tl": 0.33, "Ac": 0.02}, "threshold_shift_V": -1.577, "largest_force_left_eV_per_angstrom": 0.115, "dopants": {"Ac": {"effective_coordination_number": 4.86, "oxygen_bond_angstrom": 2.459, "share_of_its_oxygens_on_Si": 0.45, "share_of_its_oxygens_on_Hf": 0.64}, "Tl": {"effective_coordination_number": 2.57, "oxygen_bond_angstrom": 2.479, "share_of_its_oxygens_on_Si": 0.57, "share_of_its_oxygens_on_Hf": 0.43}}, "Si_O_Si_bridges": 43, "oxygens_on_one_Si": 10, "O_O_bonds": 0}, "structure_from_the_learned_potentials": {"cell_angstrom": [10.5, 10.5, 28.0], "elements": "Si O Si O O Si Si O Si O O O O Si O Si O O O O Si O Si O O Si Si Si O O O O Si O O Si O O O Si O O O Si O Si O O O O O O O Si Si O O O O O O O Si Si Si O Si O O Si O O Hf Hf Hf Hf Hf O O O Hf Hf O Hf Hf O O O O O O Hf O O O O O O Hf Hf O Hf O O O O O O Hf O O O Hf O Hf O Hf Hf O O O O O Hf O Hf O O O O O Hf Hf O Hf Hf O O O O O O O O Tl Tl O O Ac O O Ac", "tags": "11110010100100000000010111100001010100101010001010110011000111111111001122212222211122112112121211111212111212122212112122121212122112212111212211111111", "positions_angstrom": [[7.211, 4.801, 9.078], [5.961, 2.499, 11.793], [1.449, 0.737, 13.339], [0.265, 10.448, 12.52], [0.617, 8.298, 5.747], [5.634, 7.336, 8.428], [5.776, 4.108, 11.444], [6.863, 6.361, 8.877], [10.086, 9.104, 11.898], [8.092, 10.269, 7.823], [0.619, 5.64, 5.883], [4.969, 8.112, 9.668], [3.835, 1.949, 5.257], [0.667, 4.243, 6.713], [4.625, 6.351, 7.602], [8.202, 0.136, 6.229], [4.425, 3.103, 7.498], [7.179, 9.641, 5.417], [0.771, 4.534, 8.311], [8.822, 2.155, 8.458], [4.677, 1.736, 8.337], [5.917, 4.161, 9.816], [8.435, 2.931, 7.091], [2.32, 8.588, 9.69], [6.72, 5.076, 12.243], [3.199, 5.729, 11.385], [3.004, 0.877, 10.799], [1.352, 7.004, 6.343], [7.817, 1.752, 6.106], [5.42, 7.312, 5.255], [9.778, 3.491, 6.391], [10.309, 9.171, 10.284], [3.579, 0.453, 5.9], [8.535, 2.486, 12.391], [2.006, 3.444, 6.28], [3.699, 8.502, 10.559], [9.753, 10.49, 5.749], [1.272, 7.04, 7.976], [3.612, 7.292, 11.637], [5.799, 8.831, 5.822], [3.806, 10.0, 11.192], [2.869, 7.014, 5.794], [2.42, 1.505, 12.21], [7.788, 0.97, 8.872], [6.238, 1.427, 8.661], [0.658, 9.84, 6.245], [8.551, 4.537, 9.881], [2.009, 0.063, 5.69], [0.305, 6.208, 10.335], [0.725, 9.852, 7.854], [7.882, 0.849, 10.498], [8.633, 8.873, 12.487], [3.978, 0.544, 7.478], [3.627, 3.347, 6.103], [0.432, 6.221, 11.987], [1.615, 0.565, 9.976], [5.976, 8.555, 7.415], [4.214, 4.76, 5.504], [7.401, 4.099, 7.614], [1.875, 5.53, 12.301], [0.441, 7.782, 12.504], [3.891, 1.786, 9.799], [7.302, 1.547, 11.953], [1.309, 5.888, 9.105], [0.337, 2.754, 15.62], [4.21, 4.549, 11.756], [1.1, 9.629, 9.399], [9.852, 5.219, 12.551], [4.566, 9.791, 5.339], [4.319, 6.324, 5.999], [0.951, 4.246, 15.507], [2.74, 5.585, 9.804], [6.964, 4.396, 21.213], [9.552, 2.643, 22.311], [4.301, 9.645, 22.304], [2.178, 4.335, 17.18], [9.554, 9.643, 22.309], [8.405, 0.896, 22.737], [5.555, 6.144, 20.728], [2.834, 6.145, 20.924], [1.718, 4.396, 21.215], [7.61, 4.366, 17.129], [6.846, 0.923, 18.967], [2.781, 0.995, 17.484], [9.551, 6.142, 22.311], [5.595, 4.399, 22.688], [6.815, 8.001, 19.002], [3.699, 2.963, 17.657], [0.345, 7.898, 22.677], [3.651, 5.663, 17.386], [1.137, 6.428, 16.927], [1.718, 7.896, 21.208], [1.339, 2.255, 16.824], [8.404, 4.396, 22.739], [6.659, 5.969, 16.656], [0.344, 4.391, 22.685], [1.281, 4.632, 18.901], [1.567, 9.732, 16.978], [2.921, 7.421, 17.422], [3.951, 9.39, 15.173], [4.351, 8.877, 17.278], [6.967, 7.891, 21.209], [1.6, 7.87, 19.062], [2.831, 2.648, 20.927], [7.032, 9.617, 16.947], [2.785, 7.775, 15.445], [3.994, 0.75, 15.85], [0.306, 2.638, 20.729], [5.473, 2.492, 18.614], [8.085, 6.142, 20.917], [1.646, 0.728, 19.133], [5.552, 2.654, 20.728], [6.968, 0.896, 21.209], [2.831, 9.646, 20.916], [0.34, 9.776, 18.639], [5.594, 0.897, 22.676], [7.55, 9.367, 14.12], [5.75, 9.69, 18.579], [8.405, 7.889, 22.737], [6.768, 4.091, 18.905], [8.08, 2.648, 20.923], [3.154, 7.9, 22.734], [8.819, 0.008, 15.195], [4.302, 2.647, 22.314], [9.684, 8.143, 17.9], [1.715, 0.896, 21.21], [2.232, 10.066, 14.112], [3.154, 0.894, 22.735], [4.354, 0.727, 18.727], [0.303, 9.647, 20.724], [5.595, 7.896, 22.68], [7.768, 7.553, 17.214], [8.138, 0.926, 16.82], [3.154, 4.399, 22.745], [4.303, 6.146, 22.313], [0.118, 6.329, 18.657], [5.554, 9.642, 20.721], [8.449, 7.816, 15.289], [6.642, 2.488, 16.826], [9.476, 0.53, 18.114], [0.31, 6.141, 20.73], [6.903, 0.465, 13.045], [0.345, 0.891, 22.683], [8.077, 9.643, 20.927], [4.885, 2.7, 14.646], [7.963, 4.797, 14.052], [9.274, 2.708, 16.155], [8.932, 5.682, 17.834], [10.033, 3.33, 10.957], [5.628, 8.916, 14.37], [0.716, 1.859, 14.265], [0.381, 8.32, 15.266]]}, "structure_after_r2SCAN": {"cell_angstrom": [10.5, 10.5, 28.0], "elements": "Si O Si O O Si Si O Si O O O O Si O Si O O O O Si O Si O O Si Si Si O O O O Si O O Si O O O Si O O O Si O Si O O O O O O O Si Si O O O O O O O Si Si Si O Si O O Si O O Hf Hf Hf Hf Hf O O O Hf Hf O Hf Hf O O O O O O Hf O O O O O O Hf Hf O Hf O O O O O O Hf O O O Hf O Hf O Hf Hf O O O O O Hf O Hf O O O O O Hf Hf O Hf Hf O O O O O O O O Tl Tl O O Ac O O Ac", "tags": "11110010100100000000010111100001010100101010001010110011000111111111001122212222211122112112121211111212111212122212112122121212122112212111212211111111", "positions_angstrom": [[7.234, 4.802, 9.086], [5.979, 2.425, 11.736], [1.564, 0.62, 13.284], [0.353, 10.371, 12.468], [0.617, 8.298, 5.747], [5.634, 7.336, 8.428], [5.772, 4.035, 11.413], [6.863, 6.361, 8.877], [10.129, 9.058, 11.843], [8.092, 10.269, 7.823], [0.619, 5.64, 5.883], [4.983, 8.099, 9.668], [3.835, 1.949, 5.257], [0.667, 4.243, 6.713], [4.625, 6.351, 7.602], [8.202, 0.136, 6.229], [4.425, 3.103, 7.498], [7.179, 9.641, 5.417], [0.771, 4.534, 8.311], [8.822, 2.155, 8.458], [4.677, 1.736, 8.337], [5.937, 4.133, 9.791], [8.435, 2.931, 7.091], [2.343, 8.565, 9.677], [6.714, 4.997, 12.214], [3.213, 5.685, 11.357], [3.051, 0.85, 10.774], [1.352, 7.004, 6.343], [7.817, 1.752, 6.106], [5.42, 7.312, 5.255], [9.778, 3.491, 6.391], [10.328, 9.155, 10.23], [3.579, 0.453, 5.9], [8.547, 2.461, 12.374], [2.006, 3.444, 6.28], [3.712, 8.47, 10.561], [9.753, 10.49, 5.749], [1.272, 7.04, 7.976], [3.62, 7.252, 11.625], [5.799, 8.831, 5.822], [3.855, 9.976, 11.157], [2.869, 7.014, 5.794], [2.473, 1.475, 12.17], [7.788, 0.97, 8.872], [6.238, 1.427, 8.661], [0.658, 9.84, 6.245], [8.584, 4.545, 9.863], [2.009, 0.063, 5.69], [0.308, 6.193, 10.301], [0.725, 9.852, 7.854], [7.911, 0.82, 10.486], [8.657, 8.845, 12.366], [3.978, 0.544, 7.478], [3.627, 3.347, 6.103], [0.434, 6.168, 11.941], [1.669, 0.549, 9.936], [5.976, 8.555, 7.415], [4.214, 4.76, 5.504], [7.401, 4.099, 7.614], [1.876, 5.466, 12.246], [0.476, 7.733, 12.436], [3.908, 1.797, 9.79], [7.33, 1.496, 11.955], [1.319, 5.881, 9.093], [0.572, 2.634, 15.569], [4.207, 4.489, 11.697], [1.132, 9.613, 9.385], [9.866, 5.163, 12.502], [4.566, 9.791, 5.339], [4.319, 6.324, 5.999], [1.198, 4.103, 15.381], [2.756, 5.575, 9.769], [7.312, 4.215, 21.049], [9.9, 2.462, 22.147], [4.649, 9.464, 22.14], [2.5, 4.19, 17.016], [9.902, 9.461, 22.145], [8.753, 0.715, 22.573], [5.903, 5.962, 20.564], [3.181, 5.964, 20.76], [2.066, 4.215, 21.051], [7.939, 4.201, 17.008], [7.175, 0.748, 18.781], [3.087, 0.858, 17.344], [9.899, 5.96, 22.147], [5.943, 4.217, 22.524], [7.155, 7.857, 18.837], [4.006, 2.809, 17.517], [0.693, 7.716, 22.513], [3.992, 5.499, 17.188], [1.471, 6.242, 16.785], [2.066, 7.715, 21.044], [1.627, 2.122, 16.712], [8.751, 4.215, 22.575], [6.988, 5.81, 16.541], [0.692, 4.21, 22.521], [1.629, 4.464, 18.744], [1.899, 9.584, 16.823], [3.245, 7.247, 17.244], [4.157, 9.248, 15.014], [4.637, 8.733, 17.11], [7.315, 7.709, 21.045], [1.937, 7.696, 18.898], [3.179, 2.466, 20.764], [7.304, 9.462, 16.757], [3.061, 7.606, 15.282], [4.241, 0.607, 15.677], [0.654, 2.457, 20.565], [5.783, 2.334, 18.47], [8.433, 5.96, 20.753], [1.973, 0.548, 18.982], [5.9, 2.472, 20.564], [7.316, 0.714, 21.046], [3.178, 9.465, 20.752], [0.682, 9.595, 18.482], [5.942, 0.716, 22.512], [7.715, 9.289, 14.091], [6.056, 9.519, 18.404], [8.753, 7.707, 22.573], [7.109, 3.912, 18.78], [8.428, 2.466, 20.759], [3.502, 7.718, 22.57], [9.034, -0.044, 15.07], [4.649, 2.466, 22.15], [10.029, 7.966, 17.711], [2.063, 0.714, 21.046], [2.402, 9.933, 13.962], [3.502, 0.713, 22.571], [4.684, 0.57, 18.555], [0.651, 9.466, 20.56], [5.943, 7.715, 22.516], [8.096, 7.384, 17.069], [8.413, 0.796, 16.748], [3.502, 4.218, 22.581], [4.651, 5.965, 22.149], [0.454, 6.153, 18.506], [5.902, 9.46, 20.557], [8.689, 7.712, 15.13], [6.897, 2.341, 16.683], [9.796, 0.324, 17.965], [0.658, 5.96, 20.566], [6.963, 0.424, 13.068], [0.693, 0.709, 22.519], [8.425, 9.462, 20.763], [5.106, 2.613, 14.628], [8.017, 4.649, 13.948], [9.532, 2.626, 16.161], [9.269, 5.517, 17.677], [10.071, 3.244, 10.912], [5.821, 8.72, 14.248], [0.844, 1.716, 14.224], [0.634, 8.179, 15.171]]}, "run_times": ["melt and quench of 2 cells with the learned potential PET-MAD, 64 runs (152 atoms): 2,760 to 8,044 s each on 4 vCPUs (AMD EPYC).", "r²SCAN relaxation, 127 runs (152 atoms): 263 to 1,882 s each on 16 vCPUs (AMD EPYC, Intel Xeon).", "HSE06 single point, 4 runs (152 atoms): 665 to 1,235 s each on 16 vCPUs (AMD EPYC, Intel Xeon)."]}